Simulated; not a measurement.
{"formula": "ZnGeAs2", "space_group": "I-42d", "property": "the elastic constants, and the bulk, shear and Young's moduli", "method": {"name": "small strains, starting from the crystal as relaxed in rVV10", "program": "VASP 6.6.1", "run_in": "rVV10", "as_run": ["VASP strained the relaxed crystal, in rVV10."], "in_general": "The cell is strained slightly along each independent direction, its atoms are relaxed, and the elastic constants are read from the stresses, in the ground state's own method and magnetic order. The moduli are Hill's means for a dense polycrystal at 0 K. They say how a perfect crystal gives at first, and nothing of when it yields or breaks. Our DFT code, VASP or ABINIT gives the forces and stresses, and our own scripts fit the constants to them. Outside our DFT code they also relax the atoms, and they correct VASP's stress for its cutoff."}, "notes": ["VASP strained the relaxed crystal, in rVV10."], "structure": {"cell": {"a": 5.787, "c": 11.447}, "sites": [["Zn", "4a", 0, 0, 0], ["Ge", "4b", 0, 0, 0.5], ["As", "8d", 0.2487, 0.25, 0.125]], "relaxed_in": "rVV10", "starting_structure": "a measured one from the Crystallography Open Database"}, "values": {"bulk_modulus_in_GPa": 57, "shear_modulus_in_GPa": 35, "Young's_modulus_in_GPa": 87}, "notes_on_the_results": {"notes": ["Elastic constants in GPa (atoms relaxed under strains of about 2%, x along a and y in the plane of a and b): C₁₁ = 88.8, C₁₂ = 41.4, C₁₃ = 41.8, C₃₃ = 87.9, C₄₄ = 45.7, C₆₆ = 44.7.", "A polycrystal, by Hill's mean: bulk modulus 57.3 GPa, shear modulus 34.8 GPa, Young's modulus 86.8 GPa, Poisson's ratio 0.25."]}, "run_times": {"this_calculation": ["The learned potential PET-OMat, finite-difference Hessian to precondition DFT's relaxation, 4 runs (8 atoms): 8 to 10 s each on 4 vCPUs (Intel Xeon), summing to 36 s.", "VASP, rVV10 relaxation in a fixed cell for the elastic constants, 4 runs (8 atoms, 12×12×12 k-mesh, 3 steps): 12 to 44 min each on 16 vCPUs (AMD EPYC), summing to 1.7 h.", "Together these used 27 vCPU-hours."]}}